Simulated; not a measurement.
{"formula": "Zr5Se8", "space_group": "Cm", "property": "band gap", "method": {"name": "HSE06, without phonons or spin–orbit coupling", "program": "dft", "known_error": "In our tests HSE06 closed several narrow gaps, of up to 0.3 eV, and an optical one of 0.75 eV. A zero can also be false where the real crystal has a lower symmetry."}, "notes": ["The calculation keeps the crystal's symmetry, so it could miss a gap that needs orbitals or charges to order, or atoms to pair."], "values": {"band_gap_eV": 0.0}, "structure": {"cell": {"a": 25.493, "b": 3.732, "c": 6.46, "beta": 94.16}, "sites": [["Zr", "2a", 0, 0, 0], ["Zr", "2a", 0.1227, 0, 0.3792], ["Zr", "2a", 0.2575, 0, 0.7576], ["Zr", "2a", 0.5058, 0, 0.4963], ["Zr", "2a", 0.7567, 0, 0.2555], ["Se", "2a", 0.0707, 0, 0.7045], ["Se", "2a", 0.1909, 0, 0.0654], ["Se", "2a", 0.3185, 0, 0.4405], ["Se", "2a", 0.4383, 0, 0.1493], ["Se", "2a", 0.5709, 0, 0.1602], ["Se", "2a", 0.6898, 0, 0.575], ["Se", "2a", 0.8194, 0, 0.9407], ["Se", "2a", 0.9405, 0, 0.6397]], "relaxed_in": "r²SCAN+rVV10", "starting_structure": "a calculated one from the Alexandria database"}, "ground_state": {"method": "r²SCAN+rVV10", "program": "dft", "energy_above_hull_meV_per_atom": 78, "band_gap_eV": 0.0, "magnetic_order": "none"}, "run_times": {"this_property": ["HSE06 single point with band energies (13 atoms, 60 k-points, bands at 12 k-points): 2.5 h on 16 vCPUs (AMD EPYC)."]}}